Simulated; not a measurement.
{"formula": "NaRaBS3", "space_group": "C2/m", "property": "spin–orbit splittings at the band edges", "method": {"name": "r²SCAN with spin–orbit coupling", "program": "dft", "known_error": "In our tests on 11 semiconductors with no atom heavier than tellurium, r²SCAN's split-off energies were typically 5% under the measured ones (in Carrier and Wei, arXiv:cond-mat/0403409), while its gaps are usually too narrow, and its spin splittings have had only one test against measurement (Sakano et al., arXiv:1205.3005)."}, "notes": ["The bands, and so the gap, were made self-consistent with spin–orbit coupling, with no atom moved.", "The crystal has an inversion, which with time reversal keeps every level twofold, so no band's spins are split.", "Coordinates of k are in the reciprocal axes of the conventional cell.", "The remaining notes are on the crystal's structure and ground state.", "Nearly all the compounds of Ra from which the hull is built are copies of like elements' compounds, so a missing competing phase is likelier than usual.", "The gap in r²SCAN is typically 20 to 30% too narrow, by our tests."], "values": {"r²SCAN_gap_without_the_coupling_eV": 2.76, "r²SCAN_gap_with_the_coupling_eV": 2.76, "valence_top_at": "Γ", "conduction_bottom_at": "zone-boundary point k = (1, 0, −0.5)", "valence_spin_splitting_meV": 0, "valence_spin_splitting_coefficient_α_eV_Å": 0, "conduction_spin_splitting_meV": 0, "conduction_spin_splitting_coefficient_α_eV_Å": 0}, "structure": {"cell": {"a": 11.763, "b": 6.817, "c": 7.344, "beta": 102.32}, "sites": [["Na", "2a", 0, 0, 0], ["Na", "2c", 0, 0, 0.5], ["Ra", "4i", 0.3367, 0, 0.2669], ["B", "4i", 0.3311, 0, 0.7476], ["S", "4i", 0.1929, 0, 0.8228], ["S", "8j", 0.1005, 0.2702, 0.2944]], "relaxed_in": "r²SCAN", "starting_structure": "a guess, made by putting other elements into another crystal's structure, with its cell estimated from like compounds, by learned potentials and a fit to DFT's volumes"}, "ground_state": {"method": "r²SCAN", "program": "dft", "energy_above_hull_meV_per_atom": 0, "magnetic_order": "none"}, "notes_on_the_results": {"notes": ["Without the coupling, neither edge is a threefold level that lies clear of the other bands, so no split-off energy is given."]}, "run_times": {"this_property": ["r²SCAN+SOC single point with band energies (12 atoms, 36 k-points, with a search for the band edges over many further k-points): 88 s on 16 vCPUs (AMD EPYC)."]}}